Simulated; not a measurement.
{"formula": "V2RuN", "space_group": "P6_3/mmc", "property": "optical response and colour of a metal", "method": {"name": "r²SCAN", "program": "dft", "known_error": "In our tests on 21 metals, its reflectance near 633 nm missed the measured one by 4 percentage points in the median, but by 19 to 28 in copper, TiN and AuAl₂, and in an earlier test by 38 in VN."}, "notes": ["The spectrum is that of independent particles, without local fields or spin–orbit coupling. The free electrons' damping isn't calculated, but taken as 0.1 eV. The transitions between bands are smeared by 0.1 eV, and their lifetimes, which would smooth peaks and dips, are left out.", "A reflectance is a flat surface's at normal incidence, and the colour is that of its mirror reflection in daylight. They and ε are means over polarisations. The film is free-standing and has that mean ε, and the sunlight is AM1.5G. The sphere is far smaller than the wavelength, and a value for a range is a mean over photon energy.", "The lowest plasmon is taken as the first energy at which ε₁ rises through zero with an ε₂ under 2, or under 5 if that zero is sharp. The strongest peak of energy loss can lie far higher. Over 8 eV ε₁ often grazes zero, so the plasmon can be many eV wide, and another zero could have counted. Its energy hasn't been tested against measurement."], "structure": {"cell": {"a": 2.829, "c": 12.829}, "sites": [["V", "4f", "1/3", "2/3", 0.5874], ["Ru", "2c", "1/3", "2/3", 0.25], ["N", "2a", 0, 0, 0]], "relaxed_in": "r²SCAN", "starting_structure": "a calculated one, made by putting other elements into a structure from the Materials Project or the Crystallography Open Database and relaxing it with the learned potential PET-OMat"}, "values": {"unscreened_plasma_energy_of_free_electrons_eV": 4.55, "least_unscreened_plasma_energy_over_polarisations_eV": 4.21, "polarisation_of_plasmon_and_onset": "across c", "lowest_plasmon_eV": 12.13, "interband_onset_eV": null, "reflectance_percent": {"450 nm": 69, "550 nm": 67, "633 nm": 65, "650 nm": 66}, "permittivity_at_633_nm": {"ε1": -1.7, "ε2": 42}, "interband_ε2": {"0.5 eV": 79, "0.75 eV": 61, "1 eV": 65, "1.25 eV": 53, "1.5 eV": 49, "2 eV": 42, "3 eV": 22, "5 eV": 9.4}, "plasmonic_quality_−ε1/ε2_at_633_nm": 0.04, "colour_CIELAB": {"L*": 86, "a*": -1, "b*": -1, "C*": 1}, "sunlight_absorbed_by_an_opaque_piece_percent": 32, "daylight_through_a_10_nm_film_percent": 9, "width_of_hyperbolic_range_eV": 0.0, "absorption_of_a_small_sphere_in_water_um2_per_um3": {"400 to 700 nm": 7.6, "700 to 1350 nm": 2.7}, "mean_interband_ε2_from_800_to_2500_nm": 60}, "ground_state": {"method": "r²SCAN", "program": "dft", "energy_above_hull_meV_per_atom": 48, "magnetic_order": "none"}, "notes_on_the_results": {"notes": ["The free electrons' plasma energy is 4.55 eV (4.7 across c and 4.2 along c). The plasmon is given for light polarised across c, where the crystal conducts best. That polarisation's ε₁ first rises through zero at 0.62 eV, but with an ε₂ of 65 that is too damped to count as a plasmon. The lowest zero that is sharp, or has little loss, is the plasmon at 12.13 eV.", "For light polarised across c, the ε₂ of the transitions between bands is already over 1 at 0.3 eV, the lowest energy that is looked at, so no onset is given. A clear window, in which it stays under 1 just above the plasmon, is looked for only where the plasmon lies under 5 eV.", "The absorption of a small sphere of it in water has no strong, clear peak between 0.5 and 5 eV, but rises to 51 μm² per μm³ by 5 eV. The sphere's plasmon needs ε₁ near −3.5 and a small ε₂.", "From 0.63 eV to 0.95 eV, ε₁ is negative for one polarisation and positive for another, and that is the widest of several such stretches. But to count as hyperbolic it has to be larger in size than ε₂ in both, and no such range is 0.05 eV wide. Within that stretch it comes nearest at 0.72 eV, where ε is 20 + 63i across c and −20 + 72i along c."]}, "run_times": {"this_property": ["r²SCAN single point with independent-particle optics (8 atoms, 900 k-points, 112 bands, k·p interpolation between the k-points): 79 s on 4 vCPUs (AMD EPYC)."]}}